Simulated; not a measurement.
{"formula": "C14H18N2OS", "space_group": "P-1", "property": "relaxed structure and formation energy", "method": {"name": "r²SCAN+rVV10", "program": "dft", "known_error": "On molecular and organic crystals with hydrogen in our tests, none with a Hubbard U, it put 14 formation energies 0.1 eV per atom below their measured enthalpies, and made volumes 5% too small, on average. Its competing phases and elements may have used any of our builds. Put on one zero, their energies agreed within 0.13 meV per atom in nine of ten, but about one magnetic run in fifty ended in another state."}, "notes": ["The hull is built from a list of measured and predicted phases of these elements, in the same method. Most of those were relaxed by a learned potential and then loosely by DFT, which in a few left the potential's cell as it was.", "The formation energy leaves out zero-point energy, which matters with so much hydrogen, and in our tests those of compounds rich in N–H bonds lay 0.06 to 0.19 eV per atom below their measured enthalpies.", "The cohesive energy is relative to free atoms, and not to free molecules.", "An organic compound can lie far above the hull and still keep, since its bonds change only over high barriers.", "The groups are judged by their atoms' distances, and leave out bonds to metals.", "A label such as C1 counts that element's sites, in the structure's order.", "The formation energy is relative to graphite, H₂ molecules, O₂ molecules, N₂ molecules and orthorhombic S₈.", "Our list of phases has no other structure of this formula, so none was compared.", "In a crystal of molecules, the gap in r²SCAN+rVV10 was typically 35 to 45% narrower than by G₀W₀ in our tests."], "structure": {"cell": {"a": 6.631, "b": 8.948, "c": 12.283, "alpha": 99.47, "beta": 105.21, "gamma": 109.31}, "sites": [["C", "2i", 0.0095, 0.361, 0.1905], ["C", "2i", 0.0298, 0.125, 0.4133], ["C", "2i", 0.067, 0.2695, 0.0944], ["C", "2i", 0.0942, 0.8656, 0.2887], ["C", "2i", 0.1232, 0.1345, 0.7355], ["C", "2i", 0.1464, 0.8705, 0.994], ["C", "2i", 0.1541, 1.0045, 0.6729], ["C", "2i", 0.17, 0.5731, 0.8627], ["C", "2i", 0.2193, 0.5004, 0.2775], ["C", "2i", 0.2463, 0.1254, 0.4351], ["C", "2i", 0.2787, -0.0049, 0.3735], ["C", "2i", 0.3309, 0.8102, 0.0449], ["C", "2i", 0.3841, 0.7149, 0.949], ["C", "2i", 0.3797, 0.6484, 0.4903], ["H", "2i", 0.0051, 0.2249, 0.4636], ["H", "2i", 0.0626, 0.725, 0.7624], ["H", "2i", 0.0684, 0.4658, 0.4031], ["H", "2i", 0.104, 0.9306, 0.0646], ["H", "2i", 0.0989, 0.4849, 0.9087], ["H", "2i", 0.1211, 0.7651, 0.241], ["H", "2i", 0.1464, 0.3575, 0.0507], ["H", "2i", 0.1934, 0.2232, 0.1342], ["H", "2i", 0.2108, 0.9642, 0.9503], ["H", "2i", 0.2103, 0.5072, 0.7936], ["H", "2i", 0.2679, 0.2357, 0.8016], ["H", "2i", 0.276, 0.7292, 0.0987], ["H", "2i", 0.3218, 1.0019, 0.6916], ["H", "2i", 0.4479, -0.0043, 0.3934], ["H", "2i", 0.4247, 0.2864, 0.6073], ["H", "2i", 0.4595, 0.7972, 0.9005], ["H", "2i", 0.4847, 0.9147, 0.1037], ["H", "2i", 0.5098, 0.6668, 0.9871], ["O", "2i", 0.3784, 0.5814, 0.2505], ["N", "2i", 0.2143, 0.5323, 0.3904], ["N", "2i", 0.4322, 0.2558, 0.5246], ["S", "2i", 0.3372, 0.654, 0.6194]], "relaxed_in": "r²SCAN+rVV10", "before_relaxation": {"source": "a measured one from the Crystallography Open Database", "space_group": "P-1", "cell": {"a": 6.696, "b": 9.395, "c": 12.578, "alpha": 100.26, "beta": 104.72, "gamma": 110.08}, "sites": [["C", "2i", 0.0093, 0.3695, 0.1942], ["C", "2i", 0.0372, 0.1294, 0.4135], ["C", "2i", 0.0713, 0.2792, 0.1041], ["C", "2i", 0.0908, 0.8779, 0.2934], ["C", "2i", 0.1208, 0.1209, 0.7302], ["C", "2i", 0.1381, 0.8573, 0.9845], ["C", "2i", 0.1471, 0.9958, 0.6707], ["C", "2i", 0.1659, 0.5725, 0.8617], ["C", "2i", 0.2163, 0.5069, 0.2802], ["C", "2i", 0.2479, 0.1281, 0.4353], ["C", "2i", 0.2755, 0.0018, 0.376], ["C", "2i", 0.3147, 0.8017, 0.0388], ["C", "2i", 0.3753, 0.7105, 0.9498], ["C", "2i", 0.3803, 0.6495, 0.4899], ["H", "2i", 0.0182, 0.2133, 0.4548], ["H", "2i", 0.0568, 0.7029, 0.7647], ["H", "2i", 0.0942, 0.4772, 0.4005], ["H", "2i", 0.0954, 0.9078, 0.0438], ["H", "2i", 0.1008, 0.4958, 0.8992], ["H", "2i", 0.109, 0.7927, 0.2533], ["H", "2i", 0.1462, 0.3508, 0.0659], ["H", "2i", 0.1759, 0.2382, 0.1413], ["H", "2i", 0.2018, 0.9354, 0.9477], ["H", "2i", 0.2087, 0.5203, 0.8031], ["H", "2i", 0.2451, 0.2047, 0.7863], ["H", "2i", 0.258, 0.7347, 0.0842], ["H", "2i", 0.2899, 0.9946, 0.6868], ["H", "2i", 0.4181, 0.0005, 0.3918], ["H", "2i", 0.4303, 0.2699, 0.5929], ["H", "2i", 0.4496, 0.7811, 0.9109], ["H", "2i", 0.4496, 0.8927, 0.0901], ["H", "2i", 0.4805, 0.6703, 0.9877], ["O", "2i", 0.3713, 0.5877, 0.2541], ["N", "2i", 0.2148, 0.5368, 0.3912], ["N", "2i", 0.4361, 0.2545, 0.5245], ["S", "2i", 0.3407, 0.6525, 0.6156]]}}, "values": {"formation_energy_eV_per_atom": -0.15, "energy_above_hull_meV_per_atom": 126, "cohesive_energy_eV_per_atom": 4.75, "band_gap_eV": 3.05, "gap_is_direct": false, "least_direct_gap_eV": 3.12, "density_g_per_cm3": 1.37, "volume_Å3_per_atom": 8.86, "magnetic_order": "none", "covalent_groups_of_non_metals_per_formula_unit": {"C14H18N2OS": 1}, "dimensions_of_bonding": 0, "is_polar": false, "nearest_neighbours_Å": {"H–N": 1.02, "C–H": 1.08, "C–O": 1.23, "C–N": 1.34, "C–C": 1.39, "C–S": 1.68}, "neighbours": {"C1": "1 H at 1.10 Å and 3 C (1 at 1.51, 1 at 1.53 and 1 at 1.54 Å)", "C2, C4, C5, C7 and C11": "1 H at 1.08 Å and 2 C at 1.39 Å (C–C–C 119 to 121°)", "C3, C6, C8, C12 and C13": "2 H at 1.09 to 1.10 Å (106 to 108° apart) and 2 C at 1.52 to 1.54 Å (C–C–C 110 to 112°)", "C9": "1 O at 1.23 Å, 1 N at 1.38 Å and 1 C at 1.51 Å", "C10": "2 C at 1.39 Å and 1 N at 1.42 Å", "C14": "2 N at 1.34 and 1.38 Å (116° apart) and 1 S at 1.68 Å", "H1, H2, H4, H5, H6, H7, H8, H9, H10, H11, H12, H13, H14, H16, H17 and H18": "1 C at 1.08 to 1.10 Å", "H3": "1 N at 1.02 Å, facing 1 S at 2.46 Å (N–H···S 160°)", "H15": "1 N at 1.03 Å, facing 1 O at 1.81 Å (N–H···O 136°)", "O": "1 C at 1.23 Å", "N1 and N2": "1 H at 1.02 to 1.03 Å and 2 C at 1.34 to 1.42 Å (C–N–C 125 to 128°)", "S": "1 C at 1.68 Å"}, "lowest_mixture_of_other_formulas": [{"formula": "C", "share_of_atoms": 0.333}, {"formula": "(NH4)2S", "space_group": "Fm-3m", "share_of_atoms": 0.306, "formation_energy_eV_per_atom": -0.377, "structure_is_from": "OQMD"}, {"formula": "CH4", "space_group": "I-43m", "share_of_atoms": 0.278, "formation_energy_eV_per_atom": -0.258, "structure_is_from": "the Materials Project"}, {"formula": "H2O", "space_group": "R-3", "share_of_atoms": 0.083, "formation_energy_eV_per_atom": -1.067, "structure_is_from": "the Materials Project"}], "energy_above_that_mixture_meV_per_atom": 126}, "measured": ["Measured at an unlisted temperature: a = 6.696 Å, b = 9.395 Å, c = 12.578 Å, α = 100.26°, β = 104.72° and γ = 110.08° (Yusof et al., Acta Crystallographica E, 2007; COD 2216429). The relaxed volume is 7.2% smaller. In the measured cell, the relaxed fractional coordinates put every atom but H within 0.14 Å of its measured place, and every H within 0.33 Å. A measured place of H is often rough, above all where it was found with X-rays, which hardly see H and put it too near the atom that it is bonded to."], "notes_on_the_results": {"notes": ["DFT reaches this structure both by itself and after a learned potential has taken the relaxation's first steps. No distortion of lower symmetry was looked for, except any that an order of spins or orbitals brings, so the crystal may be unstable against one.", "Its volume ends 7% smaller than in the measured structure from which it began. The calculation leaves out thermal and zero-point expansion.", "The strongest bonds, judged by their lengths, form separate C₁₄H₁₈ON₂S groups, and the shortest contact between those is H–H at 2.06 Å. Between atoms other than H it is C–C at 3.33 Å.", "No moments survive from a start with parallel spins.", "The band gap is indirect, from the zone-boundary point k = (0.5, −0.5, 0) to the zone-boundary point k = (0, 0.5, −0.5). The least direct gap lies at the zone-boundary point k = (0, 0.5, −0.5). Here k is in the reciprocal axes of the conventional cell."]}, "run_times": {"relaxation_and_ground_state": ["The learned potential PET-MAD, first guess at the structure, which DFT may not use (72 atoms): 56 s on 4 vCPUs (AMD EPYC).", "r²SCAN+rVV10 single point, 2 runs (72 atoms, 18 k-points, spin-polarised): 19 to 26 s each on 16 vCPUs (Intel Xeon).", "r²SCAN+rVV10 relaxation, 4 runs (72 atoms): from 14 s (18 k-points, 2 steps) to 38 s (18 k-points, 13 steps) on 16 vCPUs (Intel Xeon), summing to 1.9 min.", "r²SCAN+rVV10 single point with band energies, 3 runs (72 atoms, 18 k-points): from 20 s (bands at 15 k-points) to 42 s (bands at 94 k-points) on 16 vCPUs (Intel Xeon), summing to 1.7 min.", "Together these used 74 vCPU-minutes."]}}